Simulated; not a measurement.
{"step": "Ni(EtCp)2* → Ni(EtCp)* + (EtCp)*", "covered_by": "Ni*, 36 in the cell, or 21.9 a nm²", "abbreviations": {"EtCp": "ethylcyclopentadienyl, C7H9"}, "face": "NiAl(110)", "about": "Part of a network of reactions for the thermal atomic layer deposition of NiAl on itself. The slab was cut from the crystal at rev-vdW-DF2's lattice (a = 2.881 Å), and is 6.2 Å thick, with its lowest 50% of atoms held and Al and Ni outermost. In rev-vdW-DF2 it had the lowest surface energy of 8 endings of 5 low-index faces that aren't polar, each in its smallest cell, at chemical potentials midway between those of the film's equilibria with its two neighbouring solids. In rev-vdW-DF2's tests of this slab with Cl, CO and an adatom, a finer k-mesh than the energies' moved an energy of adsorption by up to 0.02 eV (1.2%), a wider cell (where the site was the same) by 0.01 eV (1.1%), and more held layers by 0.04 eV (2.9%), where the percentages are of those energies' mean size.", "method": "Plane-wave PAW DFT in our DFT code. rev-vdW-DF2 made the structures and vibrations, from starts that learned potentials proposed, and r²SCAN+rVV10, optB88-vdW and RPBE are single points on those structures. optB88-vdW is close kin to rev-vdW-DF2, so their agreement shows little. RPBE has no dispersion, so it binds large fragments too weakly, to the slab and to each other. A star marks what is adsorbed. Energies are electronic, with no zero-point energy unless they say so. PET-MAD ran with D3 dispersion. The slab is Al56Ni56, with its lowest 56 atoms held, in a cell of 1.64 nm² by 27.5 Å, with a dipole correction. Its k-mesh is 2×2 shifted for structures and 3×3 for energies, which are extrapolated from a Gaussian smearing of 0.2 eV. Each energy had a search for lower electronic states. rev-vdW-DF2's also tested for a magnet, and the other methods have spin only where it found one. In a bond or a structure the slab's atoms are marked (s) and the layer's (l), and z is from the slab's highest atom under the layer alone. Atoms count as bonded within 1.22 times the sum of their covalent radii plus 0.1 Å, and hollows of different stacking aren't told apart. Wavenumbers are with the slab held still, so by the reduced mass the stretch of a bond to one of its atoms is too low, by up to about half where that atom is much the lighter. The layer is held still too, so the stretch of a heavy atom's bond to one of its light atoms can be several times too low. The layer serves as the surface. Its atoms stay near their places in the lowest arrangement found in which all touch the slab, and none of the slab's moves by over about 1.8 Å. Each energy is taken against that layer alone. Whatever the equation names is added to the whole layer. Whether such a layer would form, or last at a process's temperature, isn't tested here. Each reactant and product is at its lowest found, in a cell of its own with the whole layer. But Ni(EtCp)2* was sought by landing the free molecule, so a lower form may lie behind a barrier. A path may pass through such a form, and the values still count from the given one.", "the_layer_alone_in_rev-vdW-DF2": {"copies_by_their_bonds": {"Ni to 2 Al and 1 Ni": 16, "Ni to 2 Al and 2 Ni": 6, "Ni to 1 Al": 6, "Ni to 1 Al and 2 Ni": 4, "Ni to 1 Ni": 4}, "contacts_of_bonding_length_between_copies": {"Ni–Ni": 108}}, "search": "The learned potential PET-MAD began 32 scans, and refined the lowest. DFT tried 4 of its lowest paths, and a lower one may exist. Moves between sites are taken to be faster than the step.", "known_errors": ["Against 15 barriers of small molecules on Ru, Rh, Ir and NiAl, derived from measurements (three are those of functionals that match molecular beams, one of them RPBE), the mean absolute error was 0.41 eV (46% of the mean size) in rev-vdW-DF2, 0.50 (55%) in r²SCAN+rVV10, 0.35 (39%) in optB88-vdW and 0.16 (18%) in RPBE. On average rev-vdW-DF2 put the 7 from the gas 0.56 eV (77%) too low, the 5 splittings on the surface 0.29 eV (31%) too low and the 3 recombinations 0.28 eV (22%) too high. In rev-vdW-DF2, 29 differences between them of over 0.2 eV (0.87 on average) were 58% off, and 86% had the right sign. So rev-vdW-DF2 missed our pass mark (0.2 eV and 25%, with differences under 50% off and 85% right in sign). RPBE met it. Trends between faces are barely tested. No measured case had a halogen, a precursor or a large ligand, or was on Mo or a silicide.", "In all 26 whole reactions that were checked against tabulated enthalpies (of metal halides, carbonyls and RuO₄), all four methods put the way from the gaseous precursor to the film too far uphill, by a mean 1.6 to 1.9 eV a molecule (47% to 57% of the mean size). Their spread doesn't show this error, and how it's shared among the steps is unknown.", "That check is of clean faces. Among spectators only two values were checked, water's binding among O on Ru and CO's barrier to burning among O on Rh (with 0.44 of a layer, against the measured 0.5), and the mean absolute error was 0.18 eV (20% of the mean size) in rev-vdW-DF2, 0.33 (37%) in r²SCAN+rVV10, 0.18 (21%) in optB88-vdW and 0.27 (30%) in RPBE. These are too few for a pass.", "A lower arrangement may exist. A fragment that is no step's reactant has seldom had such a start.", "Of 161 random states and tops on covered faces, a search twice as long from another seed found one lower by over 0.1 eV for 29 (18%), by 1.12 eV at most, and only a higher one for 25. It found one for 1 of the 2 that had none.", "In 14 random cases with no spin in the narrower cells, VASP's r²SCAN+rVV10 gave the saddles' heights over their two ends within 0.008 eV of this program's on average (1.0% of their mean size), and 0.04 eV at worst."], "outcome": "On the lowest proposed path DFT couldn't converge this step's saddle, so the barrier is only an estimate, which may be too high or too low. The top is no stationary point: DFT relaxed it with its reacting coordinates held where PET-MAD's path was highest, and with springs on any other bond within the adsorbate that was about to part. Its distances from the slab were held too, as a first relaxation slid away from that point or was otherwise unsound. ", "top_above_the_reactants_eV": {"clean": {"rev-vdW-DF2": 0.75, "r²SCAN+rVV10": 0.88, "optB88-vdW": 0.78, "RPBE": 1.16}}, "top_above_the_free_molecule_eV": {"clean": {"rev-vdW-DF2": -0.28, "r²SCAN+rVV10": -0.15, "optB88-vdW": -0.36, "RPBE": 1.34}}, "in_rev-vdW-DF2": {"apart": {"Ni(EtCp)2*": "C to 1 Ni (×4)"}, "at_the_top": {"bonds_to_the_slab_Å": {"C10–Ni(l)": [2.04], "C12–Ni(l)": [1.97], "C14–Ni(l)": [2.01], "C16–Ni(l)": [2.12]}, "own_bonds_Å": {"C2–C6": 1.53, "C6–C9": 1.49, "Ni1–C10": 2.25, "C9–C10": 1.43, "Ni1–C12": 2.03, "C10–C12": 1.48, "Ni1–H13": 1.72, "C12–H13": 1.15, "C12–C14": 1.47, "C9–C16": 1.43, "C14–C16": 1.43, "C18–C22": 1.52, "Ni1–C25": 2.12, "C22–C25": 1.5, "Ni1–C26": 2.1, "C25–C26": 1.44, "Ni1–C28": 2.11, "C26–C28": 1.43, "Ni1–C30": 2.12, "C28–C30": 1.43, "Ni1–C32": 2.13, "C25–C32": 1.43, "C30–C32": 1.43}, "bader_charge_e": 0.05, "bader_charges_e": {"Ni1": 0.61, "C2": 0.02, "C6": 0.05, "C9": -0.0, "C10": -0.21, "C12": -0.27, "C14": -0.1, "C16": -0.11, "C18": 0.03, "C22": 0.06, "C25": -0.09, "C26": -0.11, "C28": -0.1, "C30": -0.11, "C32": -0.11}, "work_function_eV": {"the_layer_alone": 5.33, "with_it": 4.23}, "moment_of_the_cell_μB": {"the_layer_alone": 5.74, "with_it": 2.25}}}, "notes": ["Ni(EtCp)2* is bound differently on the clean face (no bond to the slab), so the two faces' values are of unlike states.", "Ni(EtCp)2* is taken as it lands from the gas, with no full bond from its Ni to the slab. A form with one may be much lower, and may be the one in which it lands on another face.", "On the clean face, the saddle's mode hardly changes the reacting Ni–C distance, so it's mainly another motion, such as a turn, a slide or an approach to the slab."], "doubts": ["Some of these results are doubtful; see the notes after them."], "notes_on_the_results": {"doubts": ["Ni(EtCp)2* has a moment in r²SCAN+rVV10 that differs from rev-vdW-DF2's by over 2 μB, so that energy may include the slab's own magnetism.", "Ni(EtCp)2* had the program's warning on its electronic state: unconfirmed nonmagnetic state.", "The top has a moment in r²SCAN+rVV10 and RPBE that differs from rev-vdW-DF2's by over 2 μB, so that energy may include the slab's own magnetism.", "The top had the program's warning on its electronic state: unconfirmed state.", "The layer alone has a moment in r²SCAN+rVV10 and RPBE that differs from rev-vdW-DF2's by over 2 μB, so that energy may include the slab's own magnetism.", "The layer alone had the program's warning on its electronic state: unconfirmed state."]}, "run_times": ["a search for a fragment's layers with the learned potential PET-MAD (151 atoms): 4,336 s on 16 vCPUs (AMD EPYC).", "anneals by molecular dynamics, and relaxations with a learned potential, and not DFT (148 atoms): 65 s on one shared H100.", "relaxations with a learned potential, and not DFT (148 atoms): 2 s on one shared H100.", "rev-vdW-DF2 relaxation of a slab in our DFT code, 4 runs (148 atoms): 333 to 999 s each on 16 vCPUs (AMD EPYC).", "rev-vdW-DF2 single point on a slab in our DFT code, with a search for lower electronic states, 3 runs (148 to 181 atoms): 835 to 1,496 s each on 32 vCPUs (AMD EPYC, Intel Xeon).", "a search for a fragment's poses with the learned potential PET-MAD (181 atoms): 2,089 s on 16 vCPUs (AMD EPYC).", "a search for a step's saddles with the learned potential PET-MAD (181 atoms): 5,866 s on 16 vCPUs (AMD EPYC).", "rev-vdW-DF2 search for a saddle and its ends in our DFT code, with the learned potential PET-MAD choosing the steps, 2 runs (181 atoms): 27,478 to 30,772 s each on 16 vCPUs (AMD EPYC, Intel Xeon).", "r²SCAN+rVV10 single point on a slab in our DFT code, with a search for lower electronic states, 2 runs (148 to 181 atoms): 904 to 1,481 s each on 32 vCPUs (AMD EPYC).", "optB88-vdW single point on a slab in our DFT code, with a search for lower electronic states, 2 runs (148 to 181 atoms): 424 to 771 s each on 32 vCPUs (AMD EPYC).", "RPBE single point on a slab in our DFT code, with a search for lower electronic states, 2 runs (148 to 181 atoms): 312 to 1,574 s each on 32 vCPUs (AMD EPYC, Intel Xeon).", "rev-vdW-DF2 single point on a slab in our DFT code, with a search for lower electronic states (148 atoms): 471 s on 16 vCPUs (AMD EPYC).", "rev-vdW-DF2 relaxation of a held top in our DFT code, with the learned potential PET-MAD choosing the steps, 2 runs (181 atoms): 770 to 1,203 s each on 16 vCPUs (Intel Xeon).", "rev-vdW-DF2 force constants of an adsorbate by finite differences in our DFT code, 6 runs (181 atoms): 2,342 to 12,381 s each on 16 vCPUs (AMD EPYC, Intel Xeon)."]}